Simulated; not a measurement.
{"formula": "Fr3RhO3", "space_group": "P2_1/m", "property": "electric field gradients and quadrupole couplings", "method": {"name": "r²SCAN+rVV10", "program": "dft", "known_error": "In our tests on 74 crystals, 83 quadrupole couplings of various elements lay typically 10% from the measured ones, and within 25% four times in five, though small ones can be far off."}, "notes": ["The gradients are for atoms at rest. Vzz is the tensor's principal value of largest size. A coupling is the size of eQVzz/h, for the isotope's tabulated quadrupole moment Q (Stone, IAEA, INDC(NDS)-0833, 2021). A site's number counts its element's sites in the structure's order.", "We haven't compared a gradient at Fr1, Fr2 and Fr3 with measurement, so the known error doesn't cover it.", "The values leave out spin–orbit coupling.", "The remaining notes are on the crystal's structure and ground state.", "Nearly all the compounds of Fr from which the hull is built are copies of like elements' compounds, so a missing competing phase is likelier than usual."], "caution": "The crystal's structure or ground state is in some doubt; see the notes after the results.", "values": {"sites": {"Fr1": {"Vzz_1e21_V_per_m2": 28.9, "asymmetry": 0.28}, "Fr2": {"Vzz_1e21_V_per_m2": -25.1, "asymmetry": 0.16}, "Fr3": {"Vzz_1e21_V_per_m2": 24.3, "asymmetry": 0.44}, "Rh": {"Vzz_1e21_V_per_m2": -41.2, "asymmetry": 0.09}, "O1": {"Vzz_1e21_V_per_m2": -12.7, "asymmetry": 0.5, "Vzz_axis": "along b", "isotope": "17O", "quadrupole_coupling_size_MHz": 7.88, "highest_NQR_line_MHz": 2.26}, "O2": {"Vzz_1e21_V_per_m2": -11.3, "asymmetry": 0.65, "Vzz_axis": "along b", "isotope": "17O", "quadrupole_coupling_size_MHz": 6.98, "highest_NQR_line_MHz": 1.96}, "O3": {"Vzz_1e21_V_per_m2": -12.5, "asymmetry": 0.51, "Vzz_axis": "along b", "isotope": "17O", "quadrupole_coupling_size_MHz": 7.77, "highest_NQR_line_MHz": 2.23}}}, "structure": {"cell": {"a": 7.749, "b": 6.17, "c": 7.927, "beta": 101.87}, "sites": [["Fr", "2e", 0.09, 0.25, 0.3046], ["Fr", "2e", 0.621, 0.25, 0.4013], ["Fr", "2e", 0.6865, 0.25, 0.921], ["Rh", "2e", 0.2017, 0.25, 0.7839], ["O", "2e", 0.2927, 0.25, 0.0162], ["O", "2e", 0.3598, 0.25, 0.6385], ["O", "2e", 0.9646, 0.25, 0.689]], "relaxed_in": "r²SCAN+rVV10", "starting_structure": "a guess, made by putting other elements into another crystal's structure, with its cell estimated from like compounds, by learned potentials and a fit to DFT's volumes"}, "ground_state": {"method": "r²SCAN+rVV10", "program": "dft", "energy_above_hull_meV_per_atom": 16, "magnetic_order": "none"}, "notes_on_the_results": {"notes": ["By Löwdin's projections, O1's p orbital along the axis of Vzz holds 1.91 electrons, and the two across it 1.57 each on average; O2's p orbital along the axis of Vzz holds 1.90 electrons, and the two across it 1.60 each on average; O3's p orbital along the axis of Vzz holds 1.91 electrons, and the two across it 1.57 each on average. These counts move charge from anions to cations, so they compare only between sites with like neighbours, and to about 0.03 electron. In our tests such counts followed large changes of a gradient, but not always those of about 10%.", "The remaining notes are on the crystal's structure and ground state.", "In our tests on compounds of Rh, Ir, Pd, Pt or Au with oxygen or a halogen, so narrow a gap in r²SCAN+rVV10 was typically 45 to 65% narrower than HSE06's, which may itself be too wide."]}, "run_times": {"this_property": ["r²SCAN+rVV10 single point with electric field gradients (14 atoms, 96 k-points): 23 s on 16 vCPUs (Intel Xeon).", "r²SCAN+rVV10 single point (14 atoms, 96 k-points): 26 s on 16 vCPUs (Intel Xeon).", "Together these used 13 vCPU-minutes."]}}